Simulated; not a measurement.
{"formula": "Be2ICl3", "space_group": "Cm", "property": "relaxed structure and formation energy", "method": {"name": "r²SCAN+rVV10", "program": "dft", "known_error": "On crystals of molecules or chains in our tests, it missed measured formation enthalpies by 0.07 eV per atom and volumes by 3% on average. Its competing phases and elements may have used any of our builds. Put on one zero, their energies agreed within 0.13 meV per atom in nine of ten, but about one magnetic run in fifty ended in another state."}, "notes": ["A learned potential took the relaxation's first steps, and DFT finished it. No distortion of lower symmetry was looked for, except any that an order of spins or orbitals brings, so the crystal may be unstable against one.", "The values with spin–orbit coupling rest on a further run, with no atom moved. All the others leave it out.", "The hull is built from a list of measured and predicted phases of these elements, in the same method. Most of those were relaxed by a learned potential and then loosely by DFT, which in a few left the potential's cell as it was.", "A label such as Cl1 counts that element's sites, in the structure's order.", "The formation energy is relative to hcp Be, solid I₂ and Cl₂ molecules.", "Our list of phases has no other structure of this formula, so none was compared.", "The gap of a halide in r²SCAN+rVV10 is typically 25 to 35% too narrow, by our tests.", "With spin–orbit coupling a gap in r²SCAN+rVV10 is usually too narrow, so it needn't be nearer the real one than the gap without."], "structure": {"cell": {"a": 11.719, "b": 5.372, "c": 5.473, "beta": 115.34}, "sites": [["Be", "4b", 0, 0.2418, 0], ["I", "2a", 0.3638, 0, 0.626], ["Cl", "2a", 0.1053, 0, 0.8982], ["Cl", "2a", 0.6027, 0, 0.2761], ["Cl", "2a", 0.9049, 0, 0.1299]], "relaxed_in": "r²SCAN+rVV10", "before_relaxation": {"source": "a calculated one from the Open Quantum Materials Database", "space_group": "Cm", "cell": {"a": 12.2, "b": 5.394, "c": 5.865, "beta": 116.33}, "sites": [["Be", "4b", 0, 0.242, 0], ["I", "2a", 0.3741, 0, 0.6406], ["Cl", "2a", 0.1074, 0, 0.9247], ["Cl", "2a", 0.5944, 0, 0.2672], ["Cl", "2a", 0.903, 0, 0.105]]}}, "values": {"formation_energy_eV_per_atom": -1.413, "energy_above_hull_meV_per_atom": 30, "cohesive_energy_eV_per_atom": 3.61, "band_gap_eV": 5.83, "gap_is_direct": false, "least_direct_gap_eV": 5.85, "density_g_per_cm3": 2.68, "volume_Å3_per_atom": 25.95, "magnetic_order": "none", "formation_energy_with_spin_orbit_eV_per_atom": -1.408, "band_gap_with_spin_orbit_eV": 5.71, "least_direct_gap_with_spin_orbit_eV": 5.72, "dimensions_of_bonding": 1, "is_polar": true, "nearest_neighbours_Å": {"Be–Cl": 2.02, "Be–I": 2.42}, "neighbours": {"Be": "3 Cl (1 at 2.02 and 2 at 2.03 Å) and 1 I at 2.42 Å [BeCl₃I tetrahedron, angles 100 to 115°]", "I": "2 Be at 2.42 Å (70° apart)", "Cl1": "2 Be at 2.03 Å (80° apart)", "Cl2": "2 Be at 2.02 Å (86° apart)", "Cl3": "2 Be at 2.03 Å (80° apart)"}, "shortest_distances_of_other_pairs_Å": {"Be–Be": 2.6}, "lowest_mixture_of_other_formulas": [{"formula": "BeCl2", "space_group": "I4_1/acd", "share_of_atoms": 0.75, "formation_energy_eV_per_atom": -1.707, "structure_is_from": "the Materials Project"}, {"formula": "BeI2", "space_group": "I4_1/acd", "share_of_atoms": 0.25, "formation_energy_eV_per_atom": -0.65, "structure_is_from": "the Materials Project"}], "energy_above_that_mixture_meV_per_atom": 30}, "notes_on_the_results": {"notes": ["Through its 1 I and 3 Cl, Be shares edges with 2 Be.", "The strongest bonds, judged by their lengths, form chains, and the shortest contact between those is I–Cl at 3.84 Å.", "No moments survive from a start with parallel spins.", "The band gap is indirect, from the zone-boundary point k = (0.5, 0.5, −0.5) to Γ. The least direct gap lies at Γ. Here k is in the reciprocal axes of the conventional cell."]}, "run_times": {"relaxation_and_ground_state": ["The learned potential PET-MAD, first guess at the structure, which DFT may not use (6 atoms): 8 s on 4 vCPUs (Intel Xeon).", "r²SCAN+rVV10 single point, 2 runs (6 atoms): 4 s (36 k-points) and 7 s (60 k-points, spin-polarised) on 4 vCPUs (AMD EPYC).", "r²SCAN+rVV10 relaxation (6 atoms, 60 k-points, 8 steps): 14 s on 4 vCPUs (AMD EPYC).", "r²SCAN+rVV10 relaxation (6 atoms, 245 k-points, 2 steps): 4 s on 16 vCPUs (AMD EPYC).", "r²SCAN+rVV10 single point with band energies, 3 runs (6 atoms, 60 k-points): from 4 s (bands at 10 k-points) to 12 s (bands at 111 k-points) on 4 vCPUs (AMD EPYC), summing to 22 s.", "r²SCAN+rVV10+SOC single point with band energies (6 atoms, 36 k-points, bands at 11 k-points): 7 s on 4 vCPUs (AMD EPYC).", "r²SCAN+rVV10+SOC single point with band energies (6 atoms, 36 k-points, with a search for the band edges over many further k-points): 13 s on 16 vCPUs (Intel Xeon).", "Together these used 8.7 vCPU-minutes."]}}